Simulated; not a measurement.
{"formula": "ErCo3Si2", "space_group": "Imma", "property": "electric field gradients and quadrupole couplings", "method": {"name": "r²SCAN", "program": "our DFT code", "known_error": "In our tests on 74 crystals, 83 quadrupole couplings of various elements lay typically 10% from the measured ones, and within 25% four times in five, though small ones can be far off."}, "notes": ["The gradients are for atoms at rest. Vzz is the tensor's principal value of largest size. A coupling is the size of eQVzz/h, for the isotope's tabulated quadrupole moment Q (Stone, IAEA, INDC(NDS)-0833, 2021). A site's number counts its element's sites in the structure's order.", "In our tests on five metals of lanthanides with 4f in the core, each relaxed in both codes, our DFT code's and VASP's gradients at atoms other than the lanthanide and Pt differed by up to a quarter, and small ones and their asymmetries by more.", "Any hyperfine field from the 4f moments of Er is left out.", "The remaining notes are on the crystal's structure and ground state.", "Er is calculated as trivalent, with its 4f electrons held in the core, so their moment and levels are left out. Its PAW file is pslibrary's, regenerated with an added f projector that was set by agreement with VASP.", "r²SCAN puts the magnetic metals Cr, Fe and Co too low in energy beside many of their compounds, so one that has been made can seem unstable, most of all where that element is among its competing phases."], "caution": "Some of these results are doubtful; see the notes after them.", "structure": {"cell": {"a": 6.781, "b": 8.943, "c": 5.183}, "sites": [["Er", "4e", 0, 0.25, 0.715], ["Co", "4c", 0.25, 0.25, 0.25], ["Co", "8f", 0.2786, 0, 0], ["Si", "8h", 0, 0.08, 0.2028]], "relaxed_in": "r²SCAN", "starting_structure": "a calculated one from the Materials Project"}, "values": {"sites": {"Er": {"Vzz_1e21_V_per_m2": null}, "Co1": {"Vzz_1e21_V_per_m2": -2.04, "asymmetry": 0.38, "Vzz_axis": "at 84° to its shortest bond (to Si)", "isotope": "59Co", "quadrupole_coupling_size_MHz": 20.7, "highest_NQR_line_MHz": 4.37}, "Co2": {"Vzz_1e21_V_per_m2": 1.89, "asymmetry": 0.45, "Vzz_axis": "at 42° to its shortest bond (to Si)", "isotope": "59Co", "quadrupole_coupling_size_MHz": 19.2, "highest_NQR_line_MHz": 4.03}, "Si": {"Vzz_1e21_V_per_m2": -3.33, "asymmetry": 0.55}}}, "ground_state": {"method": "r²SCAN", "program": "our DFT code", "energy_above_hull_meV_per_atom": 15, "magnetic_order_without_4f_moments": "none"}, "notes_on_the_results": {"notes": ["In 10²¹ V/m², Vzz comes out as +11.8 (asymmetry 0.36) at Er. That isn't given as a value, since the 4f electrons are frozen as a round shell, which leaves out their own gradient.", "By Löwdin's projections, Co1's d orbitals hold 8.03 electrons, and dxy + dx²−y² − (dxz + dyz)/2 − dz² is −0.12, with z along the axis of Vzz; Co2's d orbitals hold 8.02 electrons, and dxy + dx²−y² − (dxz + dyz)/2 − dz² is +0.17, with z along the axis of Vzz. These counts move charge from anions to cations, so they compare only between sites with like neighbours, and to about 0.03 electron. A positive imbalance makes Vzz more positive, but uneven p orbitals, which aren't counted, often outweigh it.", "At Si, a coarser mesh of k-points may change the gradient by up to a quarter, or by 0.04 × 10²¹ V/m² where it is small."]}, "run_times": {"this_property": ["Our DFT code, r²SCAN single point with electric field gradients, 2 runs (12 atoms): 10 s (600 k-points) and 16 s (1,152 k-points) on 16 vCPUs (AMD EPYC).", "Our DFT code, r²SCAN single point (12 atoms, 600 k-points): 15 s on 16 vCPUs (AMD EPYC).", "Together these used 11 vCPU-minutes."]}}